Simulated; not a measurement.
{"material": "amorphous SiO₂/largely crystalline HfO₂ with an oxide layer of 50% P and 50% W", "family": "dipole layers between amorphous silica and largely crystalline hafnia", "design": {"dopant": "W", "codopant": "P", "share": 50}, "added_cations_1e14_per_cm2": {"P": 3.63, "W": 3.63}, "method": "Learned potentials made this structure. NEP89 quenched the two films, and PET-MAD relaxed them, and then, with every mass set to 25 u, melted the middle of the stack at 5000 K, held it at 3200 K for 4.5 ps, cooled it to 1400 K in 9 ps and then to 100 K, and relaxed it. r²SCAN at 500 eV (PAW, Γ point, dipole correction) then relaxed it for up to 12 steps, towards 0.12 eV/Å. Atoms tagged 0 stayed where the potentials put them, and those tagged 2 moved as one body. The undoped stacks' and crystalline oxides' values were calculated beforehand in the DFT code, with the same PAW files. A threshold shift is the vacuum step of a blank, which is the same stack with a layer of HfO₂, less this stack's. In trials with P alone, no chain of bonds joined the silica to the hafnia in 3 of 16 cells. The shift of such a cell is that of two separate faces with the oxide between them, and not of a bonded gate stack.", "check_against_measurements": "This method missed its check: for six elements, differences between mean shifts were 0.32 V off, where 0.25 was allowed and predicting no change gives 0.44. That supports a large change's direction, and not its size. The other quantities are unchecked. No measured shift was compared for P. No measured shift was compared for W.", "limits": "There is no silicon channel, gate metal or fixed charge, and the layer was put at the interface by hand. The potentials have no explicit long-range electrostatics. PET-MAD's energies favour large dipoles more than r²SCAN's do, so it probably exaggerates differences between layers. The slab's free faces can set its gap. The melt's height is fixed by an assumed volume for each oxide, which the added thickness mostly repeats.", "note": "This is one small glass. Its step scatters from glass to glass by 0.6 to 1.2 V, depending on the layer, so only the mean of many is a prediction. A state's shares are as the DFT code divides it among the atoms, and another division would give other shares.", "zero_of_the_shifts": "The blank only adds HfO₂ to HfO₂, which should shift nothing, yet its vacuum step lies 0.26 ± 0.05 V from that of the stack with no layer, for an unknown cause. So the zero of these shifts is unsure by about that much, and those from the blank were mostly more negative than the measured ones.", "threshold_shift_of_all_cells_V": {"mean": -0.335, "standard_error": 0.097, "cells": 124, "mean_from_the_stack_with_no_layer": -0.058}, "r2SCAN": {"vacuum_step_hafnia_less_silica_eV": -3.804, "slab_gap_eV": 1.281, "highest_filled_state_shares": {"O": 0.97, "Si": 0.01, "Hf": 0.0, "W": 0.02, "P": 0.0}, "lowest_empty_state_shares": {"O": 0.37, "Si": 0.0, "Hf": 0.06, "W": 0.57, "P": 0.01}, "threshold_shift_V": 2.234, "largest_force_left_eV_per_angstrom": 0.135, "dopants": {"P": {"effective_coordination_number": 3.87, "oxygen_bond_angstrom": 1.538, "share_of_its_oxygens_on_Si": 0.07, "share_of_its_oxygens_on_Hf": 0.47}, "W": {"effective_coordination_number": 4.32, "oxygen_bond_angstrom": 1.828, "share_of_its_oxygens_on_Si": 0.15, "share_of_its_oxygens_on_Hf": 0.45}}, "Si_O_Si_bridges": 46, "oxygens_on_one_Si": 4, "O_O_bonds": 0}, "structure_from_the_learned_potentials": {"cell_angstrom": [10.5, 10.5, 30.0], "elements": "O Si Si O O Si Si O O Si O O O O O O Si Si O O O O O Si O O O O O Si O O Si Si Si O O O O O Si O Si O O Si O Si O O O O O O Si Si Si O Si O Si O O O O O Si Si Si O O O O O O O Hf O O Hf Hf O Hf O Hf O O Hf O O O Hf O O Hf O Hf O O Hf O O O O Hf O O O Hf Hf O O O Hf O Hf O Hf O O O Hf O Hf O Hf O O O Hf O O Hf O O Hf O Hf O O O Hf O O O O O W O O O O O P O W O O O W O O O O O W P O O O P O O P", "tags": "011101101001001000001100111100000101100011010011010001100011010011011000122121121211212112122221111211222212211222212111211221121211122122112122111111111111111111111111111111", "positions_angstrom": [[3.617, 1.126, 7.186], [8.835, 9.677, 10.922], [7.148, 0.296, 13.059], [9.104, 2.602, 12.071], [2.63, 7.328, 5.359], [6.799, 5.797, 11.615], [3.165, 1.505, 11.303], [6.095, 4.151, 5.596], [8.435, 10.045, 12.455], [1.507, 3.139, 5.982], [9.418, 0.23, 5.813], [1.918, 8.409, 9.672], [2.141, 4.634, 5.743], [0.182, 6.115, 5.805], [6.186, 2.799, 9.913], [10.441, 2.784, 5.649], [6.279, 2.517, 5.786], [1.749, 6.162, 6.135], [7.219, 9.412, 6.664], [8.988, 1.961, 7.736], [3.619, 0.072, 11.954], [6.19, 2.451, 16.89], [2.459, 2.173, 5.085], [8.832, 9.543, 6.765], [6.4, 4.283, 12.011], [4.439, 8.474, 10.822], [8.378, 8.238, 10.278], [7.647, 4.37, 16.224], [9.32, 8.074, 6.369], [2.61, 7.685, 8.454], [4.846, 8.746, 6.126], [6.202, 2.205, 7.385], [6.778, 5.261, 6.586], [5.772, 8.047, 13.686], [9.443, 6.507, 6.741], [8.229, 0.463, 10.114], [6.537, 1.508, 12.212], [1.699, 2.822, 7.576], [9.465, 6.393, 8.372], [7.808, 2.2, 5.334], [0.96, 8.351, 10.955], [5.796, 6.287, 10.458], [3.26, 8.761, 5.902], [0.087, 7.002, 10.792], [5.09, 1.649, 5.069], [9.194, 1.832, 6.111], [3.016, 1.534, 9.664], [3.548, 8.95, 12.1], [9.324, 9.931, 8.264], [8.262, 5.787, 10.899], [3.969, 6.852, 8.768], [2.619, 8.9, 7.38], [6.53, 4.688, 8.086], [10.455, 9.614, 10.975], [5.881, 2.821, 11.506], [3.077, 2.262, 8.213], [6.088, 8.315, 7.032], [6.265, 6.781, 6.542], [9.184, 6.797, 9.998], [1.732, 1.871, 11.912], [3.602, 1.123, 5.555], [4.284, 2.622, 11.707], [8.343, 5.433, 6.242], [1.749, 6.509, 7.742], [4.191, 8.159, 13.386], [6.18, 9.542, 13.277], [5.746, 3.326, 8.463], [9.302, 0.952, 8.977], [5.095, 7.51, 9.728], [5.972, 8.356, 8.664], [3.092, 10.142, 5.052], [4.138, 3.494, 8.313], [0.774, 1.487, 15.853], [0.168, 7.876, 22.924], [0.216, 9.627, 24.879], [6.398, 7.925, 19.525], [1.582, 9.625, 23.404], [7.239, 8.952, 17.433], [9.268, 5.984, 18.211], [6.831, 2.619, 23.423], [10.489, 7.757, 20.838], [5.42, 0.874, 22.934], [7.847, 6.368, 19.556], [1.076, 9.637, 21.169], [9.423, 4.37, 24.515], [10.429, 3.788, 16.829], [8.275, 9.623, 24.945], [5.468, 4.269, 20.786], [8.312, 7.266, 15.867], [7.942, 4.368, 23.136], [9.337, 2.825, 20.65], [6.831, 6.12, 23.422], [3.018, 9.624, 24.939], [8.277, 6.123, 24.944], [1.582, 2.624, 23.402], [6.486, 2.534, 21.291], [2.462, 6.251, 19.34], [1.478, 4.398, 19.47], [4.306, 4.634, 16.253], [6.834, 9.621, 23.418], [4.04, 9.591, 21.092], [0.847, 0.842, 19.092], [5.461, 2.619, 24.895], [5.416, 4.368, 22.936], [1.581, 6.126, 23.404], [2.697, 7.876, 23.12], [4.024, 2.748, 21.052], [7.946, 7.871, 23.131], [9.421, 7.872, 24.514], [2.564, 9.588, 19.604], [3.685, 7.938, 19.223], [5.417, 7.864, 22.936], [8.276, 2.618, 24.948], [9.423, 0.872, 24.513], [5.462, 6.117, 24.895], [4.964, 7.706, 20.879], [0.166, 4.374, 22.923], [5.094, 0.972, 20.849], [6.121, 3.285, 14.294], [2.359, 5.656, 17.352], [0.218, 2.625, 24.88], [10.288, 1.147, 20.842], [9.308, 5.959, 20.91], [4.164, 4.373, 24.517], [5.46, 9.621, 24.886], [0.05, 4.348, 20.865], [1.338, 6.203, 21.255], [2.7, 0.873, 23.118], [8.79, 8.257, 19.897], [4.164, 7.872, 24.517], [3.992, 5.935, 20.741], [2.215, 9.933, 17.485], [5.9, 4.445, 17.455], [2.695, 4.377, 23.121], [0.217, 6.123, 24.881], [9.328, 5.52, 16.324], [0.17, 0.879, 22.923], [4.166, 0.872, 24.515], [6.529, 6.117, 21.312], [1.346, 2.517, 21.207], [7.948, 0.871, 23.128], [2.796, 2.806, 19.429], [3.019, 2.624, 24.931], [3.019, 6.126, 24.936], [6.46, 6.534, 17.386], [0.217, 4.298, 10.457], [6.563, 6.839, 12.908], [0.614, 0.216, 17.314], [6.865, 4.588, 19.247], [2.622, 3.102, 17.362], [9.422, 1.539, 17.319], [6.14, 0.43, 19.089], [7.333, 0.866, 14.612], [7.009, 7.714, 16.517], [0.14, 5.691, 14.839], [7.171, 2.547, 15.374], [5.997, 7.963, 15.359], [2.077, 4.19, 15.219], [10.086, 9.394, 17.087], [7.345, 9.642, 19.433], [4.42, 4.055, 18.946], [6.7, 9.746, 21.222], [0.662, 3.88, 13.185], [1.998, 8.499, 12.168], [2.218, 5.93, 13.351], [0.168, 2.858, 11.387], [10.062, 2.445, 16.253], [8.762, 0.204, 19.797], [1.192, 7.851, 19.259], [3.493, 0.903, 19.42], [2.81, 4.403, 16.556], [9.141, 2.658, 15.042], [10.467, 1.664, 9.837], [1.28, 5.01, 13.983]]}, "structure_after_r2SCAN": {"cell_angstrom": [10.5, 10.5, 30.0], "elements": "O Si Si O O Si Si O O Si O O O O O O Si Si O O O O O Si O O O O O Si O O Si Si Si O O O O O Si O Si O O Si O Si O O O O O O Si Si Si O Si O Si O O O O O Si Si Si O O O O O O O Hf O O Hf Hf O Hf O Hf O O Hf O O O Hf O O Hf O Hf O O Hf O O O O Hf O O O Hf Hf O O O Hf O Hf O Hf O O O Hf O Hf O Hf O O O Hf O O Hf O O Hf O Hf O O O Hf O O O O O W O O O O O P O W O O O W O O O O O W P O O O P O O P", "tags": "011101101001001000001100111100000101100011010011010001100011010011011000122121121211212112122221111211222212211222212111211221121211122122112122111111111111111111111111111111", "positions_angstrom": [[3.617, 1.126, 7.186], [8.899, 9.625, 10.867], [7.18, 0.166, 12.885], [9.12, 2.734, 11.918], [2.63, 7.328, 5.359], [6.819, 5.715, 11.524], [3.166, 1.466, 11.294], [6.095, 4.151, 5.596], [8.539, 9.964, 12.422], [1.507, 3.139, 5.982], [9.418, 0.23, 5.813], [1.961, 8.397, 9.7], [2.141, 4.634, 5.743], [0.182, 6.115, 5.805], [6.194, 2.752, 9.888], [10.441, 2.784, 5.649], [6.279, 2.517, 5.786], [1.749, 6.162, 6.135], [7.219, 9.412, 6.664], [8.988, 1.961, 7.736], [3.556, 0.007, 11.933], [6.646, 2.329, 16.727], [2.459, 2.173, 5.085], [8.832, 9.543, 6.765], [6.403, 4.226, 11.97], [4.461, 8.376, 10.873], [8.404, 8.194, 10.259], [8.059, 4.208, 15.726], [9.32, 8.074, 6.369], [2.61, 7.685, 8.454], [4.846, 8.746, 6.126], [6.202, 2.205, 7.385], [6.778, 5.261, 6.586], [5.808, 8.001, 13.492], [9.443, 6.507, 6.741], [8.275, 0.442, 10.126], [6.639, 1.45, 12.121], [1.699, 2.822, 7.576], [9.465, 6.393, 8.372], [7.808, 2.2, 5.334], [0.988, 8.296, 10.958], [5.847, 6.237, 10.37], [3.26, 8.761, 5.902], [0.101, 6.961, 10.801], [5.09, 1.649, 5.069], [9.194, 1.832, 6.111], [3.015, 1.531, 9.668], [3.535, 8.887, 12.103], [9.324, 9.931, 8.264], [8.305, 5.723, 10.873], [3.969, 6.852, 8.768], [2.619, 8.9, 7.38], [6.53, 4.688, 8.086], [10.513, 9.578, 10.926], [5.908, 2.757, 11.469], [3.077, 2.262, 8.213], [6.088, 8.315, 7.032], [6.265, 6.781, 6.542], [9.208, 6.756, 9.979], [1.748, 1.903, 11.913], [3.602, 1.123, 5.555], [4.33, 2.518, 11.742], [8.343, 5.433, 6.242], [1.749, 6.509, 7.742], [4.203, 8.142, 13.429], [6.169, 9.435, 12.877], [5.746, 3.326, 8.463], [9.302, 0.939, 8.951], [5.108, 7.479, 9.708], [5.972, 8.356, 8.664], [3.092, 10.142, 5.052], [4.138, 3.494, 8.313], [1.21, 1.318, 15.263], [0.601, 7.67, 22.426], [0.65, 9.422, 24.38], [6.847, 7.751, 19.036], [2.016, 9.42, 22.905], [7.814, 8.794, 17.022], [9.66, 5.894, 17.612], [7.264, 2.413, 22.924], [10.966, 7.552, 20.335], [5.853, 0.668, 22.435], [8.305, 6.207, 19.037], [1.542, 9.416, 20.711], [9.856, 4.164, 24.016], [10.814, 3.666, 16.093], [8.708, 9.418, 24.446], [5.924, 4.11, 20.29], [8.613, 7.143, 15.269], [8.376, 4.163, 22.637], [9.827, 2.586, 20.129], [7.264, 5.914, 22.924], [3.451, 9.418, 24.44], [8.71, 5.917, 24.446], [2.015, 2.419, 22.903], [6.934, 2.348, 20.801], [2.958, 6.055, 18.867], [1.934, 4.198, 18.976], [4.761, 4.534, 15.794], [7.268, 9.415, 22.919], [4.464, 9.424, 20.594], [1.346, 0.435, 18.602], [5.894, 2.413, 24.396], [5.849, 4.163, 22.437], [2.014, 5.92, 22.905], [3.13, 7.67, 22.621], [4.491, 2.585, 20.522], [8.379, 7.665, 22.632], [9.854, 7.666, 24.015], [3.019, 9.414, 19.071], [4.153, 7.746, 18.734], [5.85, 7.659, 22.437], [8.709, 2.413, 24.449], [9.857, 0.667, 24.014], [5.895, 5.912, 24.396], [5.418, 7.556, 20.385], [0.599, 4.169, 22.424], [5.539, 0.791, 20.342], [6.323, 3.032, 14.136], [2.806, 5.513, 16.896], [0.652, 2.419, 24.381], [10.796, 0.913, 20.309], [9.793, 5.726, 20.329], [4.598, 4.167, 24.018], [5.894, 9.416, 24.387], [0.507, 4.114, 20.357], [1.8, 5.99, 20.774], [3.133, 0.668, 22.619], [9.235, 8.076, 19.496], [4.598, 7.666, 24.018], [4.456, 5.778, 20.315], [2.758, 9.734, 16.941], [6.354, 4.368, 16.971], [3.129, 4.172, 22.622], [0.65, 5.917, 24.382], [9.733, 5.438, 15.737], [0.604, 0.673, 22.424], [4.599, 0.666, 24.016], [6.998, 5.939, 20.83], [1.82, 2.296, 20.699], [8.381, 0.666, 22.629], [3.285, 2.652, 18.884], [3.452, 2.419, 24.432], [3.452, 5.92, 24.437], [6.908, 6.426, 16.936], [0.363, 4.282, 10.322], [6.573, 6.738, 12.828], [1.173, 0.032, 16.719], [7.307, 4.445, 18.766], [3.074, 2.968, 16.832], [10.141, 1.443, 17.012], [6.582, 0.219, 18.606], [7.348, 0.584, 14.492], [7.415, 7.616, 16.062], [0.768, 5.914, 14.577], [7.473, 2.311, 15.125], [6.273, 8.049, 15.125], [2.551, 4.166, 14.714], [10.622, 9.242, 16.435], [7.814, 9.462, 18.941], [4.818, 4.01, 18.475], [7.132, 9.542, 20.747], [0.64, 3.948, 13.096], [1.987, 8.422, 12.214], [2.532, 5.692, 12.683], [0.205, 2.854, 11.245], [10.506, 2.242, 15.738], [9.219, 0.026, 19.288], [1.662, 7.646, 18.772], [3.959, 0.74, 18.912], [3.26, 4.299, 16.055], [9.398, 2.17, 14.688], [10.516, 1.614, 9.786], [1.609, 5.015, 13.58]]}, "run_times": ["melt and quench of 2 cells with the learned potential PET-MAD, 64 runs (174 atoms): 2,220 to 6,675 s each on 4 vCPUs (AMD EPYC, Intel Xeon).", "r²SCAN relaxation, 128 runs (174 atoms): 137 to 687 s each on 16 vCPUs (AMD EPYC, Intel Xeon).", "HSE06 single point, 4 runs (174 atoms): 412 to 804 s each on 16 vCPUs (AMD EPYC, Intel Xeon)."]}